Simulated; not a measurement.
{"formula": "Tl2Mn2TiS6", "space_group": "C2/m", "property": "electric field gradients and quadrupole couplings", "method": {"name": "r²SCAN", "program": "dft", "known_error": "In our tests on 74 crystals, none a known magnet or with a U, 83 quadrupole couplings lay typically 10% from the measured ones, but small ones can be far off, and in four salts with nearly degenerate d orbitals Fe's Mössbauer splittings were mostly 1.6 to 3 times too large."}, "notes": ["The gradients are for atoms at rest. Vzz is the tensor's principal value of largest size. A coupling is the size of eQVzz/h, for the isotope's tabulated quadrupole moment Q (Stone, IAEA, INDC(NDS)-0833, 2021). A site's number counts its element's sites in the structure's order.", "Spin–orbit coupling is left out, which can move the gradients at and beside Tl. In our tests it moved some heavy elements' by next to nothing, and Bi's in Bi₂Se₃ by over half.", "We haven't compared a gradient at Tl with measurement, so the known error doesn't cover it.", "The gradients are those of the magnetic state, whose order, uneven filling of the orbitals or slight distortion can give a site a gradient or an asymmetry that the structure's symmetry forbids. Where it makes a site's atoms differ, the largest is given. An NQR line leaves out the hyperfine field of that order, which would split it.", "The remaining notes are on the crystal's structure and ground state.", "Without a U, r²SCAN can turn an insulating sulfide or selenide with moments into a metal, as r²SCAN did GaV₄S₈ in our tests, though most such metals had no gap in HSE06 either.", "r²SCAN can give a metal moments that are too large, or that the real one lacks, and can choose the wrong order."], "caution": "Some of these results are doubtful; see the notes after them.", "structure": {"cell": {"a": 6.145, "b": 10.658, "c": 7.75, "beta": 104.91}, "sites": [["Tl", "4g", 0, 0.1659, 0], ["Mn", "4h", 0, 0.3323, 0.5], ["Ti", "2c", 0, 0, 0.5], ["S", "4i", 0.2735, 0, 0.3198], ["S", "8j", 0.2263, 0.165, 0.6797]], "relaxed_in": "r²SCAN", "starting_structure": "a calculated one from the Alexandria database"}, "values": {"sites": {"Tl": {"Vzz_1e21_V_per_m2": -11.7, "asymmetry": 0.08}, "Mn": {"Vzz_1e21_V_per_m2": 0.36, "asymmetry": 0.72, "Vzz_axis": "at 14° to its shortest bond (to S)", "isotope": "55Mn", "quadrupole_coupling_size_MHz": 2.86, "highest_NQR_line_MHz": 0.794}, "Ti": {"Vzz_1e21_V_per_m2": -0.58, "asymmetry": 0.41, "isotope": "49Ti", "quadrupole_coupling_size_MHz": 3.46, "highest_NQR_line_MHz": 0.729}, "S1": {"Vzz_1e21_V_per_m2": -5.0, "asymmetry": 0.47, "isotope": "33S", "quadrupole_coupling_size_MHz": 8.4, "highest_NQR_line_MHz": 4.35}, "S2": {"Vzz_1e21_V_per_m2": -3.57, "asymmetry": 0.66, "isotope": "33S", "quadrupole_coupling_size_MHz": 6.0, "highest_NQR_line_MHz": 3.21}}}, "ground_state": {"method": "r²SCAN", "program": "dft", "energy_above_hull_meV_per_atom": 35, "magnetic_order": "ferromagnetic"}, "notes_on_the_results": {"notes": ["At Mn, a coarser mesh of k-points changes the gradient by 15%.", "By Löwdin's projections, Mn's d orbitals hold 5.34 electrons, and dxy + dx²−y² − (dxz + dyz)/2 − dz² is +0.02, with z along the axis of Vzz. These counts move charge from anions to cations, so they compare only between sites with like neighbours, and to about 0.03 electron. A positive imbalance makes Vzz more positive, but uneven p orbitals, which aren't counted, often outweigh it.", "At Tl, Ti, S1 and S2, a coarser mesh of k-points may change the gradient by up to a quarter, or by 0.04 × 10²¹ V/m² where it is small."]}, "run_times": {"this_property": ["r²SCAN single point with electric field gradients, 2 runs (11 atoms, spin-polarised): 43 s (384 k-points) and 88 s (756 k-points) on 16 vCPUs (Intel Xeon).", "r²SCAN single point (11 atoms, 384 k-points, spin-polarised): 33 s on 16 vCPUs (AMD EPYC).", "Together these used 44 vCPU-minutes."]}}